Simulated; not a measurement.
{"formula": "Rb3CeAc3O8", "space_group": "R-3m", "property": "spin–orbit splittings at the band edges", "method": {"name": "r²SCAN with spin–orbit coupling", "program": "dft", "known_error": "In our tests on 11 semiconductors with no atom heavier than tellurium, r²SCAN's split-off energies were typically 5% under the measured ones (in Carrier and Wei, arXiv:cond-mat/0403409), while its gaps are usually too narrow, and its spin splittings have had only one test against measurement (Sakano et al., arXiv:1205.3005)."}, "notes": ["The bands, and so the gap, were made self-consistent with spin–orbit coupling, with no atom moved.", "The crystal has an inversion, which with time reversal keeps every level twofold, so no band's spins are split.", "Coordinates of k are in the reciprocal axes of the conventional cell.", "The remaining notes are on the crystal's structure and ground state.", "The gap in r²SCAN is typically 20 to 30% too narrow, by our tests.", "With spin–orbit coupling a gap in r²SCAN is usually too narrow, so it needn't be nearer the real one than the gap without."], "values": {"r²SCAN_gap_without_the_coupling_eV": 2.57, "r²SCAN_gap_with_the_coupling_eV": 2.22, "valence_top_at": "Γ", "conduction_bottom_at": "zone-boundary point k = (0, 0.5, 1)", "valence_spin_splitting_meV": 0, "valence_spin_splitting_coefficient_α_eV_Å": 0, "conduction_spin_splitting_meV": 0, "conduction_spin_splitting_coefficient_α_eV_Å": 0}, "structure": {"cell": {"a": 7.601, "c": 19.767}, "sites": [["Rb", "9d", 0.5, 0, 0.5], ["Ce", "3a", 0, 0, 0], ["Ac", "9e", 0.5, 0, 0], ["O", "6c", 0, 0, 0.2716], ["O", "18h", 0.152, 0.848, 0.0565]], "relaxed_in": "r²SCAN", "starting_structure": "a calculated one from the Alexandria database"}, "ground_state": {"method": "r²SCAN", "program": "dft", "energy_above_hull_meV_per_atom": 34, "magnetic_order": "none"}, "notes_on_the_results": {"notes": ["Without the coupling, the conduction edge at the zone-boundary point k = (0, 0.5, 1) has three levels within 249 meV. With it, the second pair of levels there lies 269 meV higher than the first, and the third 353 meV higher. The closest fit to one threefold level has a split-off energy of 203 meV. That doesn't count as a value, since they may be unrelated f levels of Ac or Ce.", "Without the coupling, the valence edge isn't a threefold level that lies clear of the other bands, so it gets no split-off energy."]}, "run_times": {"this_property": ["r²SCAN+SOC single point with band energies (15 atoms, 3×3×3 k-mesh, with a search for the band edges over many further k-points): 4.5 min on 16 vCPUs (Intel Xeon)."]}}